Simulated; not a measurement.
{"formula": "La2Ir4AuSb3", "space_group": "P-4m2", "property": "plasma frequency and Fermi velocity", "method": {"name": "r²SCAN", "program": "The DFT code and BoltzTraP2 26.3.1", "known_error": "In our tests on 28 metals, its plasma frequencies missed the measured ones by 13% in the median and were mostly too high, most of all in the magnets Fe and FeSn, at 1.7 and 2.6 times the measured."}, "notes": ["BoltzTraP2 interpolated the bands from 252 irreducible k-points. The sums over the Fermi surface are at 300 K, without spin–orbit coupling. The plasma frequency is Drude's, unscreened. All electrons are taken to have one mean free path λ, which isn't calculated. Correlations that make electrons heavier are left out."], "values": {"plasma_frequency_eV": 2.98, "rms_fermi_velocity_1e5_m_per_s": 4.86, "resistivity_times_mean_free_path_1e-16_ohm_m2": 28.3, "lowest_plasma_frequency_eV": 2.05, "highest_plasma_frequency_eV": 3.35, "resistivity_times_mean_free_path_along_best_axis_1e-16_ohm_m2": 22.0, "resistivity_times_mean_free_path_along_worst_axis_1e-16_ohm_m2": 66.1}, "structure": {"cell": {"a": 4.403, "c": 11.032}, "sites": [["La", "2g", 0, 0.5, 0.2606], ["Ir", "1a", 0, 0, 0], ["Ir", "1b", 0.5, 0.5, 0], ["Ir", "2g", 0, 0.5, 0.6379], ["Au", "1c", 0.5, 0.5, 0.5], ["Sb", "1d", 0, 0, 0.5], ["Sb", "2g", 0, 0.5, 0.8668]], "relaxed_in": "r²SCAN", "starting_structure": "a calculated one from the Alexandria database"}, "ground_state": {"method": "r²SCAN", "program": "dft", "energy_above_hull_meV_per_atom": 64, "magnetic_order": "none"}, "notes_on_the_results": {"notes": ["The plasma frequency is 3.35 eV in the ab plane and 2.05 along c, with a root mean square of 2.98. On their own k-mesh, these sums have 0.31 states per eV and atom at the Fermi level.", "The resistivity times λ is 22.0 × 10⁻¹⁶ Ω m² in the ab plane and 66.1 along c, with a harmonic mean of 28.3."]}, "run_times": {"this_property": ["r²SCAN single point with band energies (10 atoms, 200 k-points, bands at 50 k-points): 44 s on 4 vCPUs (Intel Xeon).", "r²SCAN single point with band energies, 4 runs (10 atoms, 200 k-points): from 9 s (bands at 105 k-points) to 62 s (bands at 320 k-points) on 16 vCPUs, summing to 2.0 min.", "BoltzTraP2, band interpolation and Boltzmann transport, 3 runs (10 atoms, 8 bands): from 5 s (50 irreducible k-points) to 6 s (252 irreducible k-points) on 4 vCPUs (AMD EPYC), summing to 17 s.", "Together these used 37 vCPU-minutes."]}}